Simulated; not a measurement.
{"formula": "Ti4CrSi3", "space_group": "I4/mcm", "property": "surface energy and work function", "of": {"face": "(1 1 0)", "terminations": ["2 Ti, with Si at 0.77 Å beneath it as cut", "Cr2Si2, with 2 Ti at 1.38 Å beneath it as cut"]}, "method": {"name": "r²SCAN on a slab", "program": "dft", "known_error": "In our r²SCAN tests on four faces of Fe and Ni, work functions were 0.25 to 1.0 eV too low, and Fe's mean surface energy matched measurement; other magnets' are untested."}, "notes": ["The slab was started in the crystal's magnetic order, and no other was tried at the face.", "The surface stress is rough: in our test on one face of a metal, it went from 0.8 to 1.9 N/m with the mesh and the thickness.", "The moments are sizes, for each element's outermost atoms, however deep those lie. Each is within a sphere whose radius is about 0.4 of its atom's shortest bond, so a change in that bond at the face changes the value by that alone.", "The slab's two sides differ, so its energy and stress are their means, and any pair of numbers is in the order of the terminations.", "The slab is bare and stoichiometric. A learned potential (PET-OMat) chose its cut and starting positions, from which r²SCAN relaxed it, with its middle held. A reconstruction may have been missed, and no other thickness was tried.", "The remaining notes are on the crystal's structure and ground state.", "r²SCAN can give a metal moments that are too large, or that the real one lacks, and can choose the wrong order."], "values": {"mean_surface_energy_J_per_m2": 2.31, "work_function_eV": [3.84, 4.8], "mean_tensile_surface_stress_averaged_over_directions_N_per_m": 1.0, "outer_atoms_move_out_from_slab_middle_A": [{"Ti": -0.02}, {"Cr": -0.17, "Si": -0.07}], "moment_within_spheres_of_topmost_atoms_μB": [{"Cr": 2.06}, {"Cr": 2.74}], "their_moment_within_spheres_in_the_crystal_μB": [{"Cr": 2.05}, {"Cr": 2.05}]}, "structure": {"cell": {"a": 9.771, "c": 4.873}, "sites": [["Ti", "16k", 0.0811, 0.2197, 0], ["Cr", "4b", 0, 0.5, 0.25], ["Si", "4a", 0, 0, 0.25], ["Si", "8h", 0.1554, 0.6554, 0]], "relaxed_in": "r²SCAN", "starting_structure": "a guess, made by putting other elements into another crystal's structure, and relaxing or resizing it with learned potentials", "slab": {"atoms": 32, "thickness_A": 13.8, "surface_cell": {"a": 4.87, "b": 7.32, "gamma": 70.6}}}, "ground_state": {"method": "r²SCAN", "program": "dft", "energy_above_hull_meV_per_atom": 0, "magnetic_order": "antiferromagnetic"}, "notes_on_the_results": {"notes": ["The cut breaks 23.8 Ti–Cr (3.10 Å), 23.8 Ti–Si (2.61 to 2.82 Å), 5.9 Cr–Si (2.47 Å) and 5.9 Ti–Ti (2.76 Å) bonds per nm², for the two new faces together.", "Another cut of this face gives 2.4 J/m², as the mean of its two sides."]}, "run_times": {"this_property": ["The learned potential PET-OMat, first guess at the structure, which DFT may not use (32 atoms): 11 s on 4 vCPUs (AMD EPYC).", "The learned potential PET-OMat, screening and relaxations of candidate slabs, 4 runs: from 53 s (at most 96 atoms, 1 face) to 2.3 min (at most 96 atoms, 5 faces) on 16 vCPUs, summing to 5.4 min.", "r²SCAN relaxation in a fixed cell, 4 runs (spin-polarised, cell with vacuum): from 6.5 min (32 atoms, 64 k-points, 6 steps) to 29 min (128 atoms, 12 k-points, 6 steps) on 16 vCPUs, summing to 74 min.", "r²SCAN single point, 8 runs (spin-polarised): from 3.0 min (32 atoms, 720 k-points) to 23 min (128 atoms, 24 k-points, cell with vacuum) on 16 vCPUs (Intel Xeon), summing to 67 min.", "Together these used 39 vCPU-hours.", "These runs were for 4 cuts of its faces together."]}}